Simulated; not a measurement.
{"formula": "Pr2NdPmN4", "space_group": "P2/m", "property": "band gap", "method": {"name": "HSE06, without phonons or spin–orbit coupling", "program": "our DFT code", "known_error": "In our tests on six semiconductors with 4f electrons in the core, HSE06's gap was narrower than the measured one, mostly an edge of absorption, by 0.35 eV on average and by up to 0.6."}, "notes": ["Real 4f levels can lie within the gap, and absorb light below it.", "Coordinates of k are in the reciprocal axes of the conventional cell.", "The remaining notes are on the crystal's structure and ground state.", "Pr, Nd and Pm are calculated as trivalent, with their 4f electrons held in the core, so those moments and levels are left out. Their PAW files are pslibrary's, regenerated with an added f projector that was set by agreement with VASP."], "structure": {"cell": {"a": 6.335, "b": 3.657, "c": 6.336, "beta": 109.47}, "sites": [["Pr", "1a", 0, 0, 0], ["Pr", "1e", 0.5, 0.5, 0], ["Nd", "1f", 0, 0.5, 0.5], ["Pm", "1g", 0.5, 0, 0.5], ["N", "2m", 0.2499, 0, 0.7466], ["N", "2n", 0.2524, 0.5, 0.2541]], "relaxed_in": "r²SCAN", "starting_structure": "a calculated one from the Alexandria database"}, "values": {"band_gap_eV": 0.56, "gap_type": "direct", "valence_top_at": "Γ", "conduction_bottom_at": "Γ", "least_direct_gap_eV": 0.56}, "ground_state": {"method": "r²SCAN", "program": "our DFT code", "energy_above_hull_meV_per_atom": 3, "band_gap_eV": 0.11, "magnetic_order_without_4f_moments": "none"}, "notes_on_the_results": {"notes": ["The conduction bands are as low at the zone-boundary point k = (0.5, 0.5, −0.5), to within 0.01 eV."]}, "run_times": {"this_property": ["Our DFT code, HSE06 single point with band energies, 2 runs (8 atoms, 120 k-points): 2.9 min (bands at 3 k-points) and 3.1 min (bands at 5 k-points) on 16 vCPUs (Intel Xeon)."]}}